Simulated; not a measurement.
{"formula": "Zr3Ru3Ge2B", "space_group": "P-62m", "property": "Bader charges", "method": {"name": "r²SCAN, with Bader's analysis of the density", "program": "our DFT code", "known_error": "In our tests on over 100 crystals, our DFT code's and VASP's mean charges of an element differed by 0.01 e in the median, and by about 0.3 e at most, in perchlorates, where our DFT code's match a calculation with all the electrons."}, "notes": ["A Bader charge is not an oxidation state: in a salt it's usually smaller, and in an alloy it also counts how the atoms share the space.", "Our own script averages the atoms' charges, and gives any maximum of the density on a bond between two like atoms of a non-metal or metalloid to those atoms.", "Electrons between the atoms, as in an electride, count as an atom's unless the density has a maximum there."], "values": {"mean_charges_e": {"Zr": 1.63, "Ru": -0.67, "Ge": -1.16, "B": -0.55}, "mean_basin_volumes_Å3": {"Zr": 12.9, "Ru": 17.8, "Ge": 18.6, "B": 9.2}}, "structure": {"cell": {"a": 6.767, "c": 3.492}, "sites": [["Zr", "3f", 0.3867, 0, 0], ["Ru", "3g", 0.7698, 0, 0.5], ["Ge", "2d", "1/3", "2/3", 0.5], ["B", "1a", 0, 0, 0]], "relaxed_in": "r²SCAN", "starting_structure": "a calculated one, made by putting other elements into a structure from the Materials Project or the Crystallography Open Database and relaxing it with the learned potential PET-OMat"}, "ground_state": {"method": "r²SCAN", "program": "our DFT code", "energy_above_hull_meV_per_atom": 13, "magnetic_order": "none"}, "repeats": [{"of": "Bader's analysis", "report": ["The program critic2 divided VASP's r²SCAN density of our DFT code's structure among the atoms by Bader's method.", "Bader charges, in e, as each element's mean: Zr +1.61, Ru −0.68, Ge −1.14 and B −0.51."]}], "run_times": {"this_property": ["Our DFT code, r²SCAN single point with Bader charges (9 atoms, 896 k-points): 41 s on 4 vCPUs (AMD EPYC)."]}}